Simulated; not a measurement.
{"material": "amorphous SiO₂/largely crystalline HfO₂ with an oxide layer of 50% Sc and 50% Zr", "family": "dipole layers between amorphous silica and largely crystalline hafnia", "design": {"dopant": "Sc", "codopant": "Zr", "share": 50}, "added_cations_1e14_per_cm2": {"Sc": 3.63, "Zr": 3.63}, "method": "Learned potentials made this structure. NEP89 quenched the two films, and PET-MAD relaxed them, and then, with every mass set to 25 u, melted the middle of the stack at 5000 K, held it at 3200 K for 4.5 ps, cooled it to 1400 K in 9 ps and then to 100 K, and relaxed it. r²SCAN at 500 eV (PAW, Γ point, dipole correction) then relaxed it for up to 12 steps, towards 0.12 eV/Å. Atoms tagged 0 stayed where the potentials put them, and those tagged 2 moved as one body. The undoped stacks' and crystalline oxides' values were calculated beforehand in the DFT code, with the same PAW files. A threshold shift is the vacuum step of a blank, which is the same stack with a layer of HfO₂, less this stack's.", "check_against_measurements": "This method missed its check: for six elements, differences between mean shifts were 0.32 V off, where 0.25 was allowed and predicting no change gives 0.44. That supports a large change's direction, and not its size. The other quantities are unchecked. Measured with Sc alone, in other stacks: −0.05 V for a whole film of its oxide, with fixed charge taken out (Adachi et al., ECS Transactions 11(4), 157, 2007). No measured shift was compared for Zr.", "limits": "There is no silicon channel, gate metal or fixed charge, and the layer was put at the interface by hand. The potentials have no explicit long-range electrostatics. PET-MAD's energies favour large dipoles more than r²SCAN's do, so it probably exaggerates differences between layers. The slab's free faces can set its gap. The melt's height is fixed by an assumed volume for each oxide, which the added thickness mostly repeats.", "note": "This is one small glass. Its step scatters from glass to glass by 0.6 to 1.2 V, depending on the layer, so only the mean of many is a prediction. A state's shares are as the DFT code divides it among the atoms, and another division would give other shares.", "zero_of_the_shifts": "The blank only adds HfO₂ to HfO₂, which should shift nothing, yet its vacuum step lies 0.26 ± 0.05 V from that of the stack with no layer, for an unknown cause. So the zero of these shifts is unsure by about that much, and those from the blank were mostly more negative than the measured ones. This layer's mean shift is negative from the blank and positive from the stack with no layer, so the calculation doesn't show which way it moves a threshold.", "threshold_shift_of_all_cells_V": {"mean": -0.01, "standard_error": 0.059, "cells": 127, "mean_from_the_stack_with_no_layer": 0.251}, "r2SCAN": {"vacuum_step_hafnia_less_silica_eV": -1.959, "slab_gap_eV": 3.984, "highest_filled_state_shares": {"O": 0.93, "Si": 0.01, "Hf": 0.03, "Sc": 0.04, "Zr": 0.0}, "lowest_empty_state_shares": {"O": 0.4, "Si": 0.0, "Hf": 0.56, "Sc": 0.01, "Zr": 0.03}, "threshold_shift_V": 1.043, "largest_force_left_eV_per_angstrom": 0.078, "dopants": {"Sc": {"effective_coordination_number": 4.71, "oxygen_bond_angstrom": 2.061, "share_of_its_oxygens_on_Si": 0.39, "share_of_its_oxygens_on_Hf": 0.67}, "Zr": {"effective_coordination_number": 4.67, "oxygen_bond_angstrom": 2.044, "share_of_its_oxygens_on_Si": 0.5, "share_of_its_oxygens_on_Hf": 0.44}}, "Si_O_Si_bridges": 40, "oxygens_on_one_Si": 16, "O_O_bonds": 0}, "structure_from_the_learned_potentials": {"cell_angstrom": [10.5, 10.5, 29.0], "elements": "O O O O O O O O O O Si O O Si O Si O Si Si Si O O Si O Si Si O O O O O O O O O Si Si Si Si O O O O Si Si Si Si O O O O O O Si O Si Si Si O Si Si O O O Si O O O O O O O O O Hf O O Hf O O O O Hf Hf O Hf Hf O O O O O O O Hf Hf Hf O O O Hf O O O O Hf O O O O O Hf Hf O O O O Hf O O O Hf Hf O O Hf Hf O O O Hf O Hf O O Hf Hf O Hf O Hf O O O O Sc O O Zr Zr O O O O Zr O Sc O O Sc O Zr O O O Sc", "tags": "1111110101100110011011001100011111101000000011001010110101000101010000002122121222221111211211111221122111122212122222112121221122222111112122111111111111111111111111", "positions_angstrom": [[2.497, 1.755, 13.704], [4.411, 7.05, 12.759], [6.799, 9.089, 16.475], [0.737, 0.842, 10.425], [9.838, 3.398, 10.111], [2.806, 9.545, 13.642], [4.453, 9.65, 6.822], [4.565, 4.687, 13.956], [8.537, 1.467, 6.373], [9.987, 5.857, 11.087], [5.84, 7.687, 12.274], [7.376, 3.233, 5.06], [0.946, 4.693, 7.062], [7.976, 5.988, 13.887], [5.744, 0.12, 10.648], [6.876, 3.673, 8.983], [5.668, 2.308, 6.585], [5.968, 0.234, 12.25], [0.691, 2.498, 10.323], [7.638, 4.477, 6.101], [7.633, 4.653, 10.062], [6.973, 2.115, 9.456], [7.037, 1.801, 5.845], [3.736, 7.984, 8.881], [1.03, 2.282, 13.355], [10.187, 10.265, 9.661], [4.227, 7.091, 6.474], [0.634, 2.072, 6.653], [2.06, 8.692, 6.955], [9.174, 9.884, 10.858], [7.091, 6.756, 12.742], [3.923, 5.848, 10.345], [9.565, 5.989, 13.577], [1.112, 7.385, 15.152], [0.171, 8.114, 12.476], [10.15, 5.696, 7.085], [0.147, 6.48, 12.457], [1.544, 3.213, 7.391], [5.978, 0.838, 9.232], [6.539, 0.26, 5.468], [0.088, 8.867, 8.787], [5.784, 6.479, 8.45], [7.687, 3.846, 7.599], [4.573, 2.698, 7.711], [8.064, 8.474, 15.697], [4.783, 6.983, 9.611], [0.469, 8.68, 7.205], [9.09, 5.178, 5.96], [6.342, 1.39, 17.22], [5.279, 3.87, 8.625], [7.066, 1.37, 12.621], [10.352, 9.984, 6.43], [1.206, 2.982, 11.837], [0.101, 3.422, 16.094], [9.738, 0.863, 8.56], [3.41, 0.461, 14.005], [5.798, 6.813, 6.843], [9.268, 4.927, 9.975], [4.536, 1.378, 8.667], [9.944, 0.983, 6.959], [3.575, 8.362, 7.292], [7.436, 4.447, 13.961], [6.461, 5.6, 6.014], [9.298, 8.464, 16.838], [6.073, 9.755, 6.685], [4.688, 0.862, 13.044], [9.519, 5.755, 8.579], [6.605, 8.215, 6.533], [3.15, 3.108, 7.05], [6.627, 10.364, 8.1], [1.504, 2.949, 8.979], [10.481, 7.232, 6.688], [4.567, 1.214, 22.123], [5.76, 7.724, 10.665], [1.064, 7.935, 23.512], [1.062, 9.189, 21.929], [8.168, 0.143, 18.445], [6.313, 5.351, 22.412], [4.641, 3.254, 18.475], [1.067, 6.464, 22.125], [6.313, 3.976, 23.882], [8.061, 9.191, 21.929], [9.814, 5.352, 22.412], [4.566, 2.684, 23.514], [6.179, 0.432, 20.162], [1.12, 7.012, 19.899], [8.055, 1.722, 19.785], [9.732, 8.16, 19.757], [8.064, 6.467, 22.122], [3.902, 7.039, 15.572], [2.843, 8.155, 20.106], [1.067, 3.938, 21.932], [4.455, 8.673, 18.243], [6.391, 2.899, 20.163], [4.705, 5.336, 15.82], [2.765, 9.656, 18.725], [4.586, 1.878, 19.987], [2.816, 1.536, 23.94], [2.814, 3.977, 23.891], [1.185, 8.382, 18.179], [8.064, 7.052, 20.032], [9.809, 1.537, 23.939], [2.816, 6.788, 23.94], [9.844, 2.858, 19.889], [8.015, 3.205, 18.285], [6.148, 9.964, 18.139], [9.406, 2.334, 16.075], [6.314, 9.228, 23.888], [8.065, 1.219, 22.114], [4.564, 6.466, 22.121], [2.813, 0.412, 20.349], [9.812, 0.101, 22.413], [2.768, 4.421, 18.434], [6.313, 6.785, 23.939], [9.814, 6.787, 23.938], [4.57, 9.19, 21.927], [4.561, 3.939, 21.931], [2.814, 0.102, 22.412], [4.214, 0.691, 18.279], [9.914, 5.705, 20.335], [1.063, 1.214, 22.129], [4.642, 7.198, 19.694], [4.566, 7.935, 23.512], [9.842, 0.361, 20.304], [2.814, 9.228, 23.881], [8.064, 2.685, 23.508], [6.39, 4.465, 18.736], [2.633, 2.919, 19.793], [8.064, 3.943, 21.926], [6.319, 1.534, 23.937], [8.063, 7.936, 23.513], [9.813, 3.979, 23.884], [6.316, 0.099, 22.412], [4.528, 5.801, 18.239], [3.412, 3.951, 16.467], [4.527, 2.056, 16.606], [9.946, 9.676, 18.477], [1.067, 0.442, 18.336], [1.064, 2.687, 23.516], [1.114, 5.778, 18.296], [2.815, 5.349, 22.417], [9.809, 9.228, 23.885], [8.08, 5.795, 18.529], [6.559, 8.224, 19.445], [4.825, 3.6, 11.718], [2.728, 7.651, 14.108], [3.731, 0.568, 15.602], [0.748, 3.352, 14.576], [9.679, 9.799, 12.807], [0.989, 1.763, 19.9], [9.95, 4.904, 16.447], [2.798, 5.65, 20.226], [6.378, 4.52, 16.707], [6.236, 5.811, 20.33], [6.022, 3.119, 13.183], [8.592, 9.278, 14.386], [0.216, 6.885, 16.632], [6.156, 9.204, 12.781], [7.784, 6.899, 15.255], [9.731, 4.495, 18.596], [1.002, 3.266, 17.539], [3.628, 5.153, 12.157], [5.745, 2.523, 15.08], [10.493, 1.042, 13.279], [1.722, 6.016, 12.676], [7.522, 2.811, 16.254]]}, "structure_after_r2SCAN": {"cell_angstrom": [10.5, 10.5, 29.0], "elements": "O O O O O O O O O O Si O O Si O Si O Si Si Si O O Si O Si Si O O O O O O O O O Si Si Si Si O O O O Si Si Si Si O O O O O O Si O Si Si Si O Si Si O O O Si O O O O O O O O O Hf O O Hf O O O O Hf Hf O Hf Hf O O O O O O O Hf Hf Hf O O O Hf O O O O Hf O O O O O Hf Hf O O O O Hf O O O Hf Hf O O Hf Hf O O O Hf O Hf O O Hf Hf O Hf O Hf O O O O Sc O O Zr Zr O O O O Zr O Sc O O Sc O Zr O O O Sc", "tags": "1111110101100110011011001100011111101000000011001010110101000101010000002122121222221111211211111221122111122212122222112121221122222111112122111111111111111111111111", "positions_angstrom": [[2.49, 1.634, 13.546], [4.419, 6.906, 12.736], [6.669, 8.838, 16.304], [0.746, 0.802, 10.394], [9.788, 3.331, 10.036], [2.665, 9.395, 13.486], [4.453, 9.65, 6.822], [4.575, 4.517, 13.873], [8.537, 1.467, 6.373], [10.01, 5.74, 11.068], [5.839, 7.543, 12.242], [7.376, 3.233, 5.06], [0.946, 4.693, 7.062], [7.945, 5.784, 13.782], [5.764, 0.027, 10.599], [6.876, 3.673, 8.983], [5.668, 2.308, 6.585], [5.963, 0.068, 12.2], [0.651, 2.453, 10.274], [7.638, 4.477, 6.101], [7.625, 4.649, 10.062], [6.966, 2.116, 9.474], [7.037, 1.801, 5.845], [3.736, 7.984, 8.881], [1.004, 2.137, 13.256], [10.184, 10.246, 9.644], [4.227, 7.091, 6.474], [0.634, 2.072, 6.653], [2.06, 8.692, 6.955], [9.171, 9.832, 10.833], [7.09, 6.579, 12.641], [3.892, 5.803, 10.305], [9.551, 5.835, 13.551], [1.05, 7.227, 15.082], [0.161, 7.97, 12.44], [10.15, 5.696, 7.085], [0.144, 6.34, 12.44], [1.544, 3.213, 7.391], [5.978, 0.838, 9.232], [6.539, 0.26, 5.468], [0.088, 8.867, 8.787], [5.784, 6.479, 8.45], [7.687, 3.846, 7.599], [4.573, 2.698, 7.711], [7.958, 8.227, 15.574], [4.757, 6.952, 9.591], [0.469, 8.68, 7.205], [9.09, 5.178, 5.96], [6.228, 1.131, 17.094], [5.279, 3.87, 8.625], [7.042, 1.206, 12.601], [10.352, 9.984, 6.43], [1.132, 2.926, 11.795], [0.004, 3.141, 15.982], [9.738, 0.863, 8.56], [3.327, 0.284, 13.848], [5.798, 6.813, 6.843], [9.26, 4.876, 9.936], [4.536, 1.378, 8.667], [9.944, 0.983, 6.959], [3.575, 8.362, 7.292], [7.44, 4.236, 13.823], [6.461, 5.6, 6.014], [9.17, 8.181, 16.718], [6.073, 9.755, 6.685], [4.634, 0.643, 12.931], [9.519, 5.755, 8.579], [6.605, 8.215, 6.533], [3.15, 3.108, 7.05], [6.627, 10.364, 8.1], [1.504, 2.949, 8.979], [10.481, 7.232, 6.688], [4.436, 0.875, 21.941], [5.742, 7.663, 10.647], [0.933, 7.596, 23.331], [0.931, 8.85, 21.748], [8.041, -0.163, 18.298], [6.182, 5.012, 22.23], [4.505, 2.978, 18.336], [0.936, 6.125, 21.943], [6.182, 3.637, 23.701], [7.929, 8.852, 21.748], [9.683, 5.014, 22.231], [4.435, 2.345, 23.332], [6.046, 0.114, 19.996], [0.996, 6.709, 19.728], [7.926, 1.413, 19.621], [9.602, 7.846, 19.6], [7.932, 6.128, 21.94], [3.813, 6.847, 15.479], [2.723, 7.841, 19.915], [0.936, 3.599, 21.751], [4.347, 8.392, 18.089], [6.261, 2.579, 19.997], [4.61, 5.147, 15.746], [2.642, 9.35, 18.531], [4.447, 1.569, 19.818], [2.685, 1.197, 23.758], [2.682, 3.638, 23.709], [1.044, 8.081, 18.035], [7.934, 6.747, 19.867], [9.678, 1.198, 23.758], [2.685, 6.449, 23.758], [9.722, 2.539, 19.719], [7.899, 2.909, 18.137], [6.015, 9.697, 17.968], [9.335, 2.034, 15.944], [6.182, 8.889, 23.706], [7.933, 0.88, 21.932], [4.433, 6.127, 21.939], [2.684, 0.079, 20.169], [9.68, -0.238, 22.231], [2.631, 4.113, 18.279], [6.182, 6.446, 23.758], [9.683, 6.448, 23.757], [4.439, 8.851, 21.746], [4.43, 3.6, 21.75], [2.682, -0.237, 22.231], [4.083, 0.417, 18.101], [9.79, 5.389, 20.164], [0.932, 0.875, 21.948], [4.534, 6.916, 19.521], [4.434, 7.596, 23.33], [9.726, 0.043, 20.136], [2.683, 8.889, 23.7], [7.933, 2.346, 23.327], [6.267, 4.158, 18.58], [2.508, 2.597, 19.638], [7.933, 3.604, 21.745], [6.188, 1.195, 23.755], [7.932, 7.597, 23.332], [9.681, 3.64, 23.702], [6.185, -0.24, 22.23], [4.418, 5.527, 18.069], [3.31, 3.719, 16.312], [4.431, 1.831, 16.441], [9.821, 9.373, 18.328], [0.938, 0.142, 18.16], [0.933, 2.348, 23.335], [0.998, 5.493, 18.126], [2.684, 5.01, 22.235], [9.678, 8.89, 23.703], [7.953, 5.494, 18.369], [6.446, 7.92, 19.265], [4.796, 3.476, 11.61], [2.657, 7.5, 14.019], [3.617, 0.351, 15.454], [0.702, 3.158, 14.504], [9.653, 9.642, 12.766], [0.866, 1.444, 19.728], [9.818, 4.602, 16.329], [2.669, 5.326, 20.057], [6.264, 4.215, 16.568], [6.105, 5.507, 20.164], [5.986, 2.961, 13.08], [8.536, 9.051, 14.304], [0.088, 6.603, 16.473], [6.175, 9.052, 12.758], [7.676, 6.649, 15.162], [9.593, 4.195, 18.45], [0.91, 2.976, 17.415], [3.623, 5.027, 12.082], [5.672, 2.267, 14.94], [10.492, 0.878, 13.206], [1.716, 5.875, 12.662], [7.437, 2.514, 16.117]]}, "run_times": ["melt and quench of 2 cells with the learned potential PET-MAD, 64 runs (166 atoms): 2,042 to 5,586 s each on 4 vCPUs (AMD EPYC, Intel Xeon).", "r²SCAN relaxation, 128 runs (166 atoms): 121 to 901 s each on 16 vCPUs (AMD EPYC, Intel Xeon).", "HSE06 single point, 4 runs (166 atoms): 577 to 1,641 s each on 16 vCPUs (AMD EPYC, Intel Xeon)."]}